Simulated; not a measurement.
{"formula": "CaYSb", "space_group": "I4/mmm", "property": "Bader charges", "method": {"name": "r²SCAN+rVV10, with Bader's analysis of the density", "program": "our DFT code", "known_error": "In our tests on over 100 crystals, our DFT code's and VASP's mean charges of an element differed by 0.01 e in the median, and by about 0.3 e at most, in perchlorates, where our DFT code's match a calculation with all the electrons."}, "notes": ["A Bader charge is not an oxidation state: in a salt it's usually smaller, and in an alloy it also counts how the atoms share the space.", "Our own script averages the atoms' charges, and gives any maximum of the density on a bond between two like atoms of a non-metal or metalloid to those atoms.", "Electrons between the atoms, as in an electride, count as an atom's unless the density has a maximum there.", "The values leave out spin–orbit coupling."], "caution": "The crystal's structure or ground state is in some doubt; see the notes after the results.", "values": {"mean_charges_e": {"Ca": 1.14, "Y": 1.31, "Sb": -2.24}, "mean_basin_volumes_Å3": {"Ca": 15.7, "Y": 21.9, "Sb": 46.1}, "electrons_outside_the_atoms_per_formula_unit": 0.21}, "structure": {"cell": {"a": 4.513, "c": 16.877}, "sites": [["Ca", "4c", 0, 0.5, 0], ["Y", "4e", 0, 0, 0.1804], ["Sb", "4e", 0, 0, 0.3624]], "relaxed_in": "r²SCAN+rVV10", "starting_structure": "a calculated one from the Alexandria database"}, "ground_state": {"method": "r²SCAN+rVV10", "program": "our DFT code", "energy_above_hull_meV_per_atom": 78, "magnetic_order": "ferromagnetic", "kind_of_order_is_decided_in_this_method": false}, "notes_on_the_results": {"notes": ["The density has maxima away from the nuclei, whose 0.21 electrons per formula unit belong to no atom.", "The basins leave out 3% of the cell, where the density is under 0.001 electrons per bohr³ or belongs to no atom.", "The remaining notes are on the crystal's structure and ground state.", "DFT often gives a metal weak moments that the real one lacks, so this one's may not be real."]}, "run_times": {"this_property": ["Our DFT code, r²SCAN+rVV10 single point with Bader charges (6 atoms, 512 k-points, spin-polarised): 58 s on 4 vCPUs (AMD EPYC)."]}}